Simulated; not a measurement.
{"formula": "Zr2(AsO4)2(SO4)", "space_group": "Cc", "property": "spin–orbit splittings at the band edges", "method": {"name": "r²SCAN with spin–orbit coupling", "program": "dft", "known_error": "In our tests on 11 semiconductors with no atom heavier than tellurium, r²SCAN's split-off energies were typically 5% under the measured ones (in Carrier and Wei, arXiv:cond-mat/0403409), while its gaps are usually too narrow, and its spin splittings have had only one test against measurement (Sakano et al., arXiv:1205.3005)."}, "notes": ["The bands, and so the gap, were made self-consistent with spin–orbit coupling, with no atom moved.", "Coordinates of k are in the reciprocal axes of the conventional cell.", "The remaining notes are on the crystal's structure and ground state.", "The gap in r²SCAN is typically 20 to 30% too narrow, by our tests."], "structure": {"cell": {"a": 15.837, "b": 9.092, "c": 9.525, "beta": 124.76}, "sites": [["Zr", "4a", 0, 0.2485, 0], ["Zr", "4a", 0.2227, 0.2493, 0.6481], ["As", "4a", 0.1065, 0.032, 0.8182], ["As", "4a", 0.253, 0.3945, 0.3323], ["S", "4a", 0.4692, 0.1085, 0.8229], ["O", "4a", 0.0233, 0.0709, 0.1476], ["O", "4a", 0.0377, 0.1417, 0.8588], ["O", "4a", 0.0625, 0.3224, 0.4693], ["O", "4a", 0.1433, 0.3247, 0.1662], ["O", "4a", 0.1772, 0.1351, 0.7772], ["O", "4a", 0.1857, 0.0751, 0.486], ["O", "4a", 0.2591, 0.3742, 0.5121], ["O", "4a", 0.2568, 0.4256, 0.8017], ["O", "4a", 0.3484, 0.3028, 0.3446], ["O", "4a", 0.3789, 0.1775, 0.8056], ["O", "4a", 0.4684, 0.0496, 0.3555], ["O", "4a", 0.4634, 0.1274, 0.6647]], "relaxed_in": "r²SCAN", "starting_structure": "a guess, made by putting other elements into another crystal's structure, and relaxing or resizing it with learned potentials"}, "values": {"r²SCAN_gap_without_the_coupling_eV": 5.25, "r²SCAN_gap_with_the_coupling_eV": 5.23, "valence_top_at": "Γ", "conduction_bottom_at": "near k = (1, 0.08, 0)", "valence_spin_splitting_meV": 0, "valence_spin_splitting_coefficient_α_eV_Å": "under 0.05", "conduction_spin_splitting_meV": 17, "conduction_spin_splitting_coefficient_α_eV_Å": 0.21}, "ground_state": {"method": "r²SCAN", "program": "dft", "energy_above_hull_meV_per_atom": 0, "magnetic_order": "none"}, "notes_on_the_results": {"notes": ["Without the coupling, neither edge is a threefold level that lies clear of the other bands, so no split-off energy is given.", "Spins at the valence edge: the band's two branches lie within 1 meV of each other. Near Γ they have no splitting that is linear in k, or one with a coefficient under 0.05 eV Å. The fit gives about 0.015, which is too small to be resolved here.", "Spins at the conduction edge: the band's two branches lie 17 meV apart. The edge lies 0.058 Å⁻¹ from the zone-boundary point k = (1, 0, 0), where time reversal makes them meet, and 7.1 meV lower than the band there. Near that point they part by 2αk, with a linear coefficient α of 0.21 eV Å along [0 1 0], 0.07 along [1 0 −2], and next to nothing at right angles to both. The spins keep mostly to one axis, roughly along [0 0 1]. Their component along it makes up 93% of their squared length, with each direction of k weighted by its splitting squared. But the spin–orbit field that splits the branches keeps less to one axis than the spins do, since they follow it more fully along some axes than along others. The field's share, which is the largest α² over the sum of α² along α's three principal axes, is 89%, and counts as the overall share. Rashba's pattern makes up 30% of the spins' squared length, with the same weights."]}, "run_times": {"this_property": ["r²SCAN+SOC single point with band energies (34 atoms, 16 k-points, with a search for the band edges over many further k-points): 2.6 min on 16 vCPUs (AMD EPYC)."]}}